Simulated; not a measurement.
{"formula": "Cm4SiS3", "space_group": "I4/mmm", "property": "band gap", "method": {"name": "HSE06, without phonons or spin–orbit coupling", "program": "dft", "known_error": "In our tests HSE06 left no gap in two magnets that are measured to have one of about 1 eV or more."}, "notes": ["The calculation keeps the crystal's symmetry, so it could miss a gap that needs orbitals or charges to order, or atoms to pair.", "The remaining notes are on the crystal's structure and ground state.", "Nearly all the compounds of Cm from which the hull is built are copies of like elements' compounds, so a missing competing phase is likelier than usual.", "r²SCAN can choose the wrong magnetic order in a metal."], "caution": "The crystal's structure or ground state is in some doubt; see the notes after the results.", "structure": {"cell": {"a": 5.717, "c": 11.474}, "sites": [["Cm", "4c", 0, 0.5, 0], ["Cm", "4e", 0, 0, 0.2486], ["Si", "2a", 0, 0, 0], ["S", "2b", 0, 0, 0.5], ["S", "4d", 0, 0.5, 0.25]], "relaxed_in": "r²SCAN", "starting_structure": "a guess, made by putting other elements into another crystal's structure, with its cell estimated from like compounds, by learned potentials and a fit to DFT's volumes"}, "values": {"band_gap_eV": 0.0}, "ground_state": {"method": "r²SCAN", "program": "dft", "energy_above_hull_meV_per_atom": 0, "band_gap_eV": 0.0, "band_gap_with_spin_orbit_eV": 0.0, "magnetic_order": "antiferromagnetic"}, "notes_on_the_results": {"notes": ["The remaining notes are on the crystal's structure and ground state.", "In its magnetic order, a distortion strains the crystal by up to 0.6%, which is averaged out in the structure that is given."]}, "run_times": {"this_property": ["HSE06 single point with band energies (16 atoms, 40 k-points, bands at 10 k-points, spin-polarised): 19 min on 16 vCPUs (Intel Xeon).", "HSE06 single point with band energies (16 atoms, 40 k-points, bands at 10 k-points, spin-polarised): 4.7 min on 32 vCPUs (AMD EPYC).", "PBEsol+U single point, 3 runs (16 atoms, 8 k-points, spin-polarised): 9 to 18 s each on 4 vCPUs, summing to 44 s.", "PBEsol+U search for the lowest filling of the orbitals (16 atoms, 8 k-points, spin-polarised, light settings): 13 s on 4 vCPUs (Intel Xeon).", "Together these used 7.7 vCPU-hours."]}}